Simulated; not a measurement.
{"material": "A free film of anatase (I4₁/amd) TiO2 with (112) faces, 6 layers of cations thick, at its crystal's own lattice, bare", "series": ["A free film of TiO2, about 1.5 nm thick, at its crystal's own lattice, bare. What changes is the phase and its face.", "A free film of anatase (I4₁/amd) TiO2 with (112) faces, at its crystal's own lattice, bare. What changes is the thickness.", "A free film of anatase (I4₁/amd) TiO2 with (112) faces, 6 layers of cations thick, bare. What changes is the strain.", "A free film of anatase (I4₁/amd) TiO2 with (112) faces, 6 layers of cations thick, at its crystal's own lattice, with both faces ended alike. What changes is the ending."], "method": "Plane-wave PAW DFT in VASP 6.6.1, with static nuclei and a 600 eV cutoff, on a neutral periodic film of Ti12O24 with 14 Å of vacuum and a dipole correction. It was cut from the crystal's r²SCAN+rVV10 structure (indexed on a cell of 3.775, 3.775 and 9.530 Å at 90.0°, 90.0° and 90.0°), with a face of 5.338 × 5.462 Å at 90.0°. Energies are on a 2×2 k-mesh that is shifted off Γ. Levels are on a 2×2 one with Γ, which can miss a band's edge, and so are HSE06's energies, as differences from r²SCAN+rVV10's. One-shot HSE06 is HSE06's energy and levels on r²SCAN+rVV10's orbitals, without self-consistency. There is no vibrational energy, substrate or electrode. The learned potential PET-MAD, with an electrostatic term of ours, relaxed 159 arrangements of a face on 1 cut between the layers of cations, with the inside held, and then 10 whole films. With its steps, r²SCAN+rVV10 relaxed 1 structure. No larger cell was searched, and no other phase unless the film fell into it. Every atom was free, with no symmetry. The other functionals' values are single points on that structure and on its crystal's. By our own marks, a film keeps its phase if at most a twentieth of its middle layers' bonds break, as few are new, and as vectors they lie within 0.35 Å of the crystal's on average. A bond that moves by over 1.2 Å counts as broken.", "known_errors": ["r²SCAN+rVV10's bare surface energies, as means over Wulff shapes, against 17 measured on oxides, nearly all by calorimetry on powders: 28% off on average (our mark is 25%), and 7 are too large in size; the changes between them are 79% off (mark 50%), and 37 of 49 go the right way. This missed our marks. The measurements disagree too: monoclinic ZrO2 has 3.45 J/m² by its heat of solution (Radha et al., 2009), and 1.93 by that of adsorbing water (Drazin and Castro, 2015).", "r²SCAN+rVV10's shifts of the outer atoms, against 18 from diffraction on TiO2, Al2O3, MgO and ZnO: 64% off on average (our mark is 40%), and 12 are too large in size; 16 of 18 have the right sign. This missed our marks.", "The crystals' ionisation energies in HSE06, one-shot or self-consistent, against 9 from photoemission on oxides and GaN: 7% off on average (our mark is 10%), and 3 are too large in size; the changes between them are 71% off (mark 50%), and 24 of 27 go the right way. This missed our marks.", "A search with twice the effort, from another seed, found a lower form, by over 0.02 J/m², in 0 of 40 bare films that keep their phase. The largest gain was 0.00 J/m², or 0% of their mean surface energy.", "The records give the forms so found, but a film with no such start may have missed as much.", "In PBEsol, Quantum ESPRESSO's energies for each area differ from VASP's by 1.1% on average, in 82 of our bare films.", "On average over the 83 of our bare TiO2 films that had both, one-shot HSE06 differs from self-consistent HSE06 by 1.2% in the energy for each area, -0.04 eV (-0.4%) in the ionisation energy and +0.40 eV (+10.1%) in the gap.", "All these functionals put the anatase, brookite and α-PbO₂-type crystals under rutile, but calorimetry has the first two 27 and 7 meV per cation over it (Ranade et al., 2002), so comparisons of TiO2's phases are biased against rutile."], "thickness_at_the_crystal's_density_nm": 1.4, "r²SCAN+rVV10_phase": "Of the 36 bonds that its middle has as cut, it has broken 0, and it has made 0 new. As vectors they lie 0.07 Å from the crystal's. The coordination there is 5.9. So it keeps its phase.", "energies": {"about": "The film's energy over that of its crystal, for the area of its two faces, so it's their mean.", "surface_energy_J_per_m2": {"r²SCAN+rVV10": 1.18, "r²SCAN": 0.989, "PBEsol": 0.878, "LDA": 1.089, "one-shot HSE06": 0.859, "HSE06": 0.872, "spread_as_percent_of_the_main_value": 27}, "the_compound's_usual_phase": "rutile (P4₂/mnm)", "the_film's_energy_over_that_phase's_crystal_meV_per_cation": {"r²SCAN+rVV10": 353.7, "r²SCAN": 257.5, "PBEsol": 202.7, "LDA": 294.4, "one-shot HSE06": 169.9, "HSE06": 172.8}, "its_own_crystal's_part_of_that_meV_per_cation": {"r²SCAN+rVV10": -4.3, "r²SCAN": -42.5, "PBEsol": -63.4, "LDA": -35.8, "one-shot HSE06": -90.5, "HSE06": -91.7}}, "r²SCAN+rVV10_stress": {"about": "The film's stress beyond its crystal's, as the mean of its two faces. It's positive where a face would shrink, and x is along the cell's first axis.", "surface_stress_N_per_m": {"xx": -1.44, "yy": -0.06, "xy": 0.0}}, "levels_eV": {"the_top's_vacuum_over_the_bottom's": {"r²SCAN+rVV10": -0.01, "r²SCAN": -0.01, "PBEsol": -0.01, "LDA": -0.01, "HSE06": -0.01}, "about_the_edges": "Against the vacuum beside each face. The film's own edges are its last filled and first empty levels, wherever in the film they lie. The crystal's edges are those of the bulk, placed by the mean potential at the middle layers' cations, so they leave out surface states and confinement.", "the_film's_own_edges": {"r²SCAN+rVV10": {"top": {"ionisation_energy": 8.18, "electron_affinity": 5.47}, "bottom": {"ionisation_energy": 8.18, "electron_affinity": 5.48}, "gap": 2.71}, "one-shot HSE06": {"top": {"ionisation_energy": 8.87, "electron_affinity": 4.65}, "bottom": {"ionisation_energy": 8.88, "electron_affinity": 4.65}, "gap": 4.22}, "HSE06": {"top": {"ionisation_energy": 8.94, "electron_affinity": 5.09}, "bottom": {"ionisation_energy": 8.94, "electron_affinity": 5.1}, "gap": 3.84}}, "the_crystal's_edges": {"r²SCAN+rVV10": {"top": {"ionisation_energy": 8.17, "electron_affinity": 5.63}, "bottom": {"ionisation_energy": 8.18, "electron_affinity": 5.64}, "gap": 2.54}, "one-shot HSE06": {"top": {"ionisation_energy": 8.87, "electron_affinity": 4.81}, "bottom": {"ionisation_energy": 8.88, "electron_affinity": 4.82}, "gap": 4.06}, "HSE06": {"top": {"ionisation_energy": 8.94, "electron_affinity": 5.26}, "bottom": {"ionisation_energy": 8.95, "electron_affinity": 5.27}, "gap": 3.68}}}, "r²SCAN+rVV10_structure": {"about": "Coordinations are Hoppe's effective ones, with their weighted bond lengths. An anion's charge is Bader's, with its hydrogens'. A face's anions are those down to 1.2 Å under its outer layer of cations.", "space_group_within_0.05_A": "P2_1/c", "its_cut_leaves_two_like_faces": true, "the_crystal": {"coordination": 6.0, "bond_A": 1.945, "bader_charge_e": 2.36, "anions": ["4 O on 3 cations at 1.95 Å, -1.18 e"]}, "layers_of_cations_from_the_top": {"coordination": [4.2, 5.9, 5.9, 5.9, 5.9, 4.2], "bond_A": [1.855, 1.938, 1.944, 1.944, 1.938, 1.855], "bader_charge_e": [2.25, 2.36, 2.35, 2.35, 2.36, 2.25]}, "spacings_between_them_A": [2.279, 2.319, 2.316, 2.319, 2.28], "their_changes_from_the_crystal's_percent": [-2.1, -0.4, -0.6, -0.4, -2.1], "each_face's_anions_and_any_foreign_ones_inside": {"top": ["2 O on 2 cations at 1.84 Å, -1.08 e", "2 O on 3 cations at 1.95 Å, -1.14 e"], "bottom": ["2 O on 2 cations at 1.84 Å, -1.08 e", "2 O on 3 cations at 1.95 Å, -1.14 e"]}, "cell_A": [[5.338, 0.0, 0.0], [0.0, 5.462, 0.0], [0.0, 0.0, 27.5]], "fractional_positions": {"O": "0.9847 0.8851 0.7448; 0.7662 0.3852 0.7448; 0.0073 0.2617 0.6719; 0.7439 0.7617 0.6719; 0.2543 0.6424 0.6644; 0.4969 0.1424 0.6644; 0.2478 0.0209 0.5912; 0.5034 0.5210 0.5912; 0.7454 0.9019 0.5771; 0.0057 0.4020 0.5771; 0.7494 0.2716 0.5067; 0.0017 0.7716 0.5067; 0.2495 0.1463 0.4933; 0.5017 0.6463 0.4933; 0.2453 0.5160 0.4229; 0.5057 0.0160 0.4229; 0.7478 0.3969 0.4088; 0.0032 0.8970 0.4088; 0.9968 0.2755 0.3356; 0.7542 0.7755 0.3356; 0.2440 0.6562 0.3281; 0.5073 0.1563 0.3281; 0.2661 0.0327 0.2553; 0.4845 0.5328 0.2552", "Ti": "0.9618 0.6073 0.7093; 0.7893 0.1073 0.7093; 0.4831 0.8374 0.6264; 0.2680 0.3374 0.6264; 0.9895 0.0875 0.5421; 0.7616 0.5875 0.5421; 0.4895 0.3304 0.4579; 0.2616 0.8304 0.4579; 0.9831 0.5805 0.3736; 0.7679 0.0805 0.3736; 0.4618 0.8105 0.2907; 0.2891 0.3105 0.2907"}}, "run_times": ["a crystal's r²SCAN+rVV10 relaxation in VASP, with steps from PET-MAD, 2 runs (6 atoms): 218 to 370 s each on 8 vCPUs (AMD EPYC, Intel Xeon).", "a search of the faces with the learned potential PET-MAD, 2 runs (36 atoms): 166 to 312 s each on 16 vCPUs (AMD EPYC, Intel Xeon).", "a film's r²SCAN+rVV10 relaxation in VASP, with steps from PET-MAD (36 atoms): 891 s on 16 vCPUs (AMD EPYC).", "a film's single points in VASP, in r²SCAN+rVV10, r²SCAN, PBEsol and the LDA, with Bader's charges by critic2 (36 atoms): 1,109 s on 16 vCPUs (AMD EPYC).", "a film's one-shot HSE06 single point in VASP, after one in r²SCAN+rVV10 (36 atoms): 437 s on 16 vCPUs (AMD EPYC).", "a film's HSE06 single point in VASP, after one in r²SCAN+rVV10 (36 atoms): 3,594 s on 32 vCPUs (AMD EPYC).", "a crystal's single points in VASP, in r²SCAN+rVV10, r²SCAN, PBEsol and the LDA, with Bader's charges by critic2, 3 runs (6 atoms): 137 to 302 s each on 8 vCPUs (AMD EPYC).", "a crystal's one-shot HSE06 single point in VASP, after one in r²SCAN+rVV10, 3 runs (6 atoms): 66 to 351 s each on 8 vCPUs (AMD EPYC, Intel Xeon).", "a crystal's HSE06 single point in VASP, after one in r²SCAN+rVV10, 2 runs (6 atoms): 801 to 1,172 s each on 16 vCPUs (AMD EPYC).", "a crystal's HSE06 single point in VASP, after one in r²SCAN+rVV10 (6 atoms): 2,179 s on 32 vCPUs (AMD EPYC)."]}